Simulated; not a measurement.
{"formula": "Fe(C4H4N8)(SCN)2·2H2O", "space_group": "P-1", "property": "electric field gradients and quadrupole couplings", "method": {"name": "r²SCAN+rVV10", "program": "dft", "known_error": "In our tests on 74 crystals, 83 quadrupole couplings of various elements lay typically 10% from the measured ones, and within 25% four times in five, though small ones can be far off."}, "notes": ["The gradients are for atoms at rest. Vzz is the tensor's principal value of largest size. A coupling is the size of eQVzz/h, for the isotope's tabulated quadrupole moment Q (Stone, IAEA, INDC(NDS)-0833, 2021). A site's number counts its element's sites in the structure's order.", "Our tests had no ²H, and no ¹⁴N in a molecule. Where water or a CH₃, NH₃ or NH₄ group turns, a measured coupling is an average, and can be far smaller."], "caution": "Some of these results are doubtful; see the notes after them.", "structure": {"cell": {"a": 5.861, "b": 6.671, "c": 8.668, "alpha": 84.17, "beta": 82.53, "gamma": 70.99}, "sites": [["Fe", "1a", 0, 0, 0], ["C", "2i", 0.0681, 0.7643, 0.7222], ["C", "2i", 0.2396, 0.3575, 0.2497], ["C", "2i", 0.3174, 0.1649, 0.7449], ["O", "2i", 0.3054, 0.7701, 0.041], ["N", "2i", 0.0369, 0.353, 0.3462], ["N", "2i", 0.0559, 0.5608, 0.5139], ["N", "2i", 0.0624, 0.1729, 0.1467], ["N", "2i", 0.1742, 0.1158, 0.835], ["N", "2i", 0.2575, 0.249, 0.1295], ["H", "2i", 0.2295, 0.7998, 0.6717], ["H", "2i", 0.3614, 0.4392, 0.2735], ["H", "2i", 0.3279, 0.764, 0.1518], ["H", "2i", 0.4574, 0.7881, 0.9863], ["S", "2i", 0.4784, 0.7643, 0.3735]], "relaxed_in": "r²SCAN+rVV10", "starting_structure": "a measured one from the Crystallography Open Database"}, "values": {"sites": {"Fe": {"Vzz_1e21_V_per_m2": 5.76, "asymmetry": 0.14}, "C1": {"Vzz_1e21_V_per_m2": -2.3, "asymmetry": 0.3}, "C2": {"Vzz_1e21_V_per_m2": -2.8, "asymmetry": 0.14}, "C3": {"Vzz_1e21_V_per_m2": -2.78, "asymmetry": 0.07}, "O": {"Vzz_1e21_V_per_m2": -12.8, "asymmetry": 0.62, "isotope": "17O", "quadrupole_coupling_size_MHz": 7.9, "highest_NQR_line_MHz": 2.22}, "N1": {"Vzz_1e21_V_per_m2": -6.2, "asymmetry": 0.79, "Vzz_axis": "at 89° to its shortest bond (to C)", "isotope": "14N", "quadrupole_coupling_size_MHz": 3.06, "highest_NQR_line_MHz": 2.91}, "N2": {"Vzz_1e21_V_per_m2": -9.23, "asymmetry": 0.59, "Vzz_axis": "at 42° to its shortest bond (to N)", "isotope": "14N", "quadrupole_coupling_size_MHz": 4.56, "highest_NQR_line_MHz": 4.09}, "N3": {"Vzz_1e21_V_per_m2": 6.23, "asymmetry": 0.96, "Vzz_axis": "at 51° to its shortest bond (to C)", "isotope": "14N", "quadrupole_coupling_size_MHz": 3.08, "highest_NQR_line_MHz": 3.05}, "N4": {"Vzz_1e21_V_per_m2": -2.62, "asymmetry": 0.24, "Vzz_axis": "towards a neighbouring C", "isotope": "14N", "quadrupole_coupling_size_MHz": 1.29, "highest_NQR_line_MHz": 1.05}, "N5": {"Vzz_1e21_V_per_m2": -8.51, "asymmetry": 0.64, "Vzz_axis": "at 39° to its shortest bond (to C)", "isotope": "14N", "quadrupole_coupling_size_MHz": 4.2, "highest_NQR_line_MHz": 3.83}, "H1": {"Vzz_1e21_V_per_m2": 2.87, "asymmetry": 0.09, "isotope": "2H", "quadrupole_coupling_size_MHz": 0.198, "highest_NQR_line_MHz": 0.153}, "H2": {"Vzz_1e21_V_per_m2": 2.78, "asymmetry": 0.08, "isotope": "2H", "quadrupole_coupling_size_MHz": 0.192, "highest_NQR_line_MHz": 0.148}, "H3": {"Vzz_1e21_V_per_m2": 3.51, "asymmetry": 0.1, "isotope": "2H", "quadrupole_coupling_size_MHz": 0.242, "highest_NQR_line_MHz": 0.188}, "H4": {"Vzz_1e21_V_per_m2": 3.01, "asymmetry": 0.14, "isotope": "2H", "quadrupole_coupling_size_MHz": 0.208, "highest_NQR_line_MHz": 0.163}, "S": {"Vzz_1e21_V_per_m2": 21.6, "asymmetry": 0.09, "isotope": "33S", "quadrupole_coupling_size_MHz": 36.3, "highest_NQR_line_MHz": 18.2}}}, "ground_state": {"method": "r²SCAN+rVV10", "program": "dft", "energy_above_hull_meV_per_atom": 336, "magnetic_order": "none"}, "notes_on_the_results": {"notes": ["By Löwdin's projections, N2's p orbital along the axis of Vzz holds 1.44 electrons, and the two across it 1.04 each on average; N3's p orbital along the axis of Vzz holds 1.03 electrons, and the two across it 1.37 each on average; N5's p orbital along the axis of Vzz holds 1.50 electrons, and the two across it 1.12 each on average. These counts move charge from anions to cations, so they compare only between sites with like neighbours, and to about 0.03 electron. In our tests such counts followed large changes of a gradient, but not always those of about 10%.", "Where the asymmetry is near 1, Vzz's sign and axis say little.", "The remaining notes are on the crystal's structure and ground state.", "Its volume ends 8% smaller than in the measured structure from which it began. The calculation leaves out thermal and zero-point expansion.", "An atom of Fe has a shortest bond of 1.90 Å, against 2.11 in the starting structure. So it may have ended in a lower spin state than the real crystal's, and then the structure, moments and gap aren't the real one's.", "At its size, the gap in r²SCAN+rVV10 is typically 20 to 40% too narrow, by our tests, and can be under half the real one."]}, "run_times": {"this_property": ["r²SCAN+rVV10 single point with electric field gradients (29 atoms, 140 k-points): 19 s on 16 vCPUs (AMD EPYC).", "r²SCAN+rVV10 single point (29 atoms, 140 k-points): 28 s on 16 vCPUs (AMD EPYC).", "Together these used 13 vCPU-minutes."]}}